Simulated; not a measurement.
{"formula": "Sc4PtAg3", "space_group": "P4/mmm", "property": "relaxed structure and formation energy", "method": {"name": "r²SCAN", "program": "dft", "known_error": "On alloys and other crystals with few anions or none in our tests, it missed measured formation enthalpies by 0.05 eV per atom and volumes by 1.5% on average. Its competing phases and elements may have used any of our builds. Put on one zero, their energies agreed within 0.13 meV per atom in nine of ten, but about one magnetic run in fifty ended in another state."}, "notes": ["A learned potential took the relaxation's first steps, and DFT finished it. No distortion of lower symmetry was looked for, except any that an order of spins or orbitals brings, so the crystal may be unstable against one.", "The values with spin–orbit coupling rest on a further run, with no atom moved. All the others leave it out.", "The hull is built from a list of measured and predicted phases of these elements, in the same method. Most of those were relaxed by a learned potential and then loosely by DFT, which in a few left the potential's cell as it was.", "In our tests the cohesive energies of 22 transition metals missed by 0.4 eV per atom on average, and a compound carries its elements' errors in proportion.", "The states at the Fermi level are averaged over about 0.1 eV.", "A label such as Sc1 counts that element's sites, in the structure's order.", "The formation energy is relative to hcp Sc (ferromagnetic in r²SCAN, unlike the real metal; the moments lower that metal by about 40 meV per Sc atom), fcc Pt and fcc Ag.", "Our list of phases has no other structure of this formula, so none was compared."], "values": {"formation_energy_eV_per_atom": -0.535, "energy_above_hull_meV_per_atom": 34, "cohesive_energy_eV_per_atom": 4.33, "band_gap_eV": 0.0, "states_at_fermi_level_per_eV_per_atom": 0.66, "unenhanced_sommerfeld_coefficient_mJ_per_K2_per_mol_of_atoms": 1.57, "density_g_per_cm3": 7.5, "volume_Å3_per_atom": 19.33, "magnetic_order": "none", "formation_energy_with_spin_orbit_eV_per_atom": -0.532, "band_gap_with_spin_orbit_eV": 0.0, "states_at_fermi_level_with_spin_orbit_per_eV_per_atom": 0.66, "dimensions_of_bonding": 3, "is_polar": false, "nearest_neighbours_Å": {"Sc–Pt": 2.85, "Sc–Ag": 2.94}, "neighbours": {"Sc1": "4 Pt at 2.85 Å, 4 Ag at 2.97 Å and 6 Sc (1 at 3.13, 4 at 3.37 and 1 at 3.50 Å)", "Sc2": "8 Ag (4 at 2.94 and 4 at 2.95 Å) and 6 Sc (4 at 3.37, 1 at 3.49 and 1 at 3.50 Å)", "Pt": "8 Sc at 2.85 Å and 2 Ag at 3.35 Å", "Ag1": "8 Sc at 2.95 Å and 6 Ag (4 at 3.37 and 2 at 3.47 Å)", "Ag2": "8 Sc (4 at 2.94 and 4 at 2.97 Å), 1 Pt at 3.35 Å and 5 Ag (4 at 3.37 and 1 at 3.47 Å)"}, "shortest_distances_of_other_pairs_Å": {"Pt–Pt": 3.37}, "lowest_mixture_of_other_formulas": [{"formula": "ScAg2", "space_group": "I4/mmm", "share_of_atoms": 0.375, "formation_energy_eV_per_atom": -0.292, "structure_is_from": "the Materials Project"}, {"formula": "Sc2Pt", "space_group": "Pnma", "share_of_atoms": 0.375, "formation_energy_eV_per_atom": -1.047, "structure_is_from": "the Materials Project"}, {"formula": "ScAg", "space_group": "Pm-3m", "share_of_atoms": 0.25, "formation_energy_eV_per_atom": -0.266, "structure_is_from": "the Materials Project"}], "energy_above_that_mixture_meV_per_atom": 34}, "structure": {"cell": {"a": 3.369, "c": 13.627}, "sites": [["Sc", "2g", 0, 0, 0.115], ["Sc", "2g", 0, 0, 0.372], ["Pt", "1c", 0.5, 0.5, 0], ["Ag", "1d", 0.5, 0.5, 0.5], ["Ag", "2h", 0.5, 0.5, 0.2455]], "relaxed_in": "r²SCAN", "before_relaxation": {"source": "a calculated one from the Alexandria database", "space_group": "P4/mmm", "cell": {"a": 3.389, "c": 13.661}, "sites": [["Sc", "2g", 0, 0, 0.1157], ["Sc", "2g", 0, 0, 0.3719], ["Pt", "1c", 0.5, 0.5, 0], ["Ag", "1d", 0.5, 0.5, 0.5], ["Ag", "2h", 0.5, 0.5, 0.2458]]}}, "notes_on_the_results": {"notes": ["No lower state came from starting with parallel or opposed spins."]}, "run_times": {"relaxation_and_ground_state": ["The learned potential PET-MAD, first guess at the structure, which DFT may not use (8 atoms): 9 s on 4 vCPUs (AMD EPYC).", "r²SCAN single point, 11 runs: from 8 s (8 atoms, 256 k-points, light settings) to 29 s (16 atoms, 128 k-points, spin-polarised, light settings) on 4 vCPUs (AMD EPYC), summing to 3.2 min.", "r²SCAN relaxation (8 atoms, 256 k-points, 4 steps): 20 s on 4 vCPUs (AMD EPYC).", "r²SCAN relaxation (8 atoms, 576 k-points, 5 steps): 15 s on 16 vCPUs (AMD EPYC).", "r²SCAN single point with band energies (8 atoms, 256 k-points, bands at 162 k-points): 18 s on 4 vCPUs (AMD EPYC).", "r²SCAN single point with density of states (8 atoms, 144 k-points, 1,152-point k-mesh for the density of states): 16 s on 4 vCPUs (AMD EPYC).", "r²SCAN+SOC single point with density of states (8 atoms, 144 k-points, 1,152-point k-mesh for the density of states): 16 s on 16 vCPUs (AMD EPYC).", "Together these used 25 vCPU-minutes."]}}